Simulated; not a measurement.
{"formula": "RbPb2Br5", "space_group": "I4/mcm", "property": "an insulator's quasiparticle gap, as photoemission measures it", "method": {"name": "G₀W₀, starting from the crystal as relaxed in r²SCAN+rVV10", "program": "dft", "settings": {"start": "r²SCAN"}, "as_run": ["G₀W₀ from r²SCAN, by the DFT code, on the structure that r²SCAN+rVV10 relaxed in the DFT code, with the screening's full dependence on frequency and without spin–orbit coupling or phonons."], "by_quantity": ["band gap, least direct gap: G₀W₀ from r²SCAN"], "in_general": "One step of many-body perturbation theory corrects a starting functional's band edges for screened exchange and correlation. Excitons, phonons and spin–orbit coupling, which usually lower absorption edges, are left out. Started from r²SCAN it averaged 0.1 eV above 24 simple solids' measured gaps, and started from HSE06 0.3, scattering by 0.2. From r²SCAN, shallow filled d levels left gaps too narrow, by 1.4 eV in CuCl and 0.5 in ZnO, probably partly because our basis is incomplete. The DFT code calculates the quasiparticle levels. Our own scripts extrapolate them in plane waves and k-points, interpolate the corrections onto the crystal's denser bands, and for heavy atoms may estimate spin–orbit coupling from its effect in r²SCAN."}, "notes": ["G₀W₀ from r²SCAN, by the DFT code, on the structure that r²SCAN+rVV10 relaxed in the DFT code, with the screening's full dependence on frequency and without spin–orbit coupling or phonons."], "structure": {"cell": {"a": 8.394, "c": 14.41}, "sites": [["Rb", "4a", 0, 0, 0.25], ["Pb", "8h", 0.1633, 0.6633, 0], ["Br", "4c", 0, 0, 0], ["Br", "16l", 0.1549, 0.6549, 0.3629]], "relaxed_in": "r²SCAN+rVV10", "starting_structure": "a measured one from the Crystallography Open Database"}, "values": {"band_gap_by_G₀W₀_from_r²SCAN_in_eV": 4.73, "least_direct_gap_by_G₀W₀_from_r²SCAN_in_eV": 4.88, "excess_of_the_least_direct_gap_over_the_band_gap_by_G₀W₀_from_r²SCAN_in_eV": 0.15}, "notes_on_the_results": {"notes": ["Band gap by G₀W₀: 4.73 eV, indirect, from a point near k = (0.56, 0, 0.03) to the zone-boundary point k = (0, 0, 1). The least direct gap is 4.88 eV, at the zone-boundary point k = (0, 0, 1). Here k is in the reciprocal axes of the conventional cell.", "In r²SCAN without rVV10, G₀W₀'s two edge states lie 3.38 eV apart. With bare exact exchange in place of r²SCAN's exchange and correlation they would lie 9.6 eV apart, so screening takes back 4.9 eV. The quasiparticles' weights Z are 0.78 at the top and 0.82 at the bottom.", "Convergence: 16 k-points, with the screening and the empty bands cut off at 100 eV, give an unconverged 4.43 eV. Extrapolating the mesh, from 8 and 16 points, changes that by −0.03 eV. Extrapolating the basis, by runs with harder PAW files and cutoffs of up to 260 eV on a coarser mesh, and by a remainder that is fitted to higher cutoffs in small cells, changes it by +0.33 eV. The numerical error is about ±0.08 eV, mostly from the basis.", "Spin–orbit coupling narrows r²SCAN's gap by 0.61 eV, and with its effect on each edge G₀W₀ would give about 4.13 eV."], "on_the_method": {"caveats": ["The numerical error is about ±0.08 eV, mostly from the basis."], "uncertainty_of_the_calculation": {"band gap": "0.08 eV"}}}, "run_times": {"this_calculation": ["G₀W₀@r²SCAN quasiparticle energies with their ground state, 3 runs (16 atoms): from 15 s (1 k-point, 1,225 bands, 100 eV screening cutoff) to 81 s (2×2×2 k-mesh, 1,225 bands, 100 eV screening cutoff) on 4 vCPUs, summing to 2.1 min.", "G₀W₀@r²SCAN quasiparticle energies with their ground state, 2 runs (16 atoms): 28 s (1 k-point, 2,581 bands, 165 eV screening cutoff) and 93 s (16 k-points, 1,225 bands, 100 eV screening cutoff) on 16 vCPUs (Intel Xeon).", "G₀W₀@r²SCAN quasiparticle energies with their ground state (16 atoms, 1 k-point, 4,970 bands, 260 eV screening cutoff): 60 s on 60 vCPUs (AMD EPYC).", "r²SCAN+rVV10 single point with band energies, 2 runs (16 atoms, 16 k-points, bands at 2 k-points): 9 s each on 4 vCPUs (Intel Xeon).", "r²SCAN single point, 2 runs (16 atoms): 7 s (16 k-points) and 13 s (75 k-points) on 4 vCPUs (AMD EPYC).", "r²SCAN single point with band energies, 2 runs (16 atoms, 16 k-points): 7 s (bands at 31 k-points) and 9 s (bands at 38 k-points) on 16 vCPUs (AMD EPYC).", "r²SCAN single point with band energies, 2 runs (16 atoms, 16 k-points): 7 s (bands at 2 k-points) and 17 s (bands at 26 k-points) on 4 vCPUs.", "r²SCAN+SOC single point with band energies (16 atoms, 16 k-points, with a search for the band edges over many further k-points): 23 s on 16 vCPUs (AMD EPYC).", "Together these used 1.9 vCPU-hours."]}}